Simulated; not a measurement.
{"formula": "La2CuS4", "space_group": "P2_1/c", "property": "Seebeck coefficient against doping and temperature", "of": {"carriers": "electrons"}, "method": {"name": "Boltzmann equation at a constant relaxation time, on HSE06's bands with spin–orbit coupling, as our own script fitted them to its levels and r²SCAN's", "program": "The DFT code and BoltzTraP2 26.3.1", "known_error": "In our only tests with gaps over 1 eV in r²SCAN, on three oxides and TiCoSb, whose gaps reach 2.2 eV, it fell short of all 14 measured coefficients, typically by a third."}, "notes": ["BoltzTraP2 interpolated the bands from 199 k-points that symmetry leaves distinct, and misses further points near the edges by about 2 meV.", "Each mass is that of one parabolic band with as many electrons and the same conductivity or Seebeck coefficient.", "The values without an axis are for grains of all orientations side by side. In so low a symmetry the axes are the conductivity's principal ones, which are found anew at each doping and temperature.", "While one sign of carrier conducts, the coefficient depends on how the relaxation time changes with energy, and not on its length. The second set of values has scattering in proportion to the density of states, which in doped crystals missed measurements by more, nearly always falling short, and sometimes had the wrong sign.", "The highest power factor is sought among the dopings of 10¹⁷ to 10²¹ per cm³ that give the coefficient the carriers' own sign, and leave the Fermi level within 0.5 eV of the gap.", "Doping only moves the Fermi level in the static crystal's bands, which is crude at 10²¹ per cm³. Phonon drag and polarons are left out, and whether the crystal can be so doped or so heated isn't calculated.", "The remaining notes are on the crystal's structure and ground state.", "r²SCAN puts Cu's and Ag's filled d levels too high, so such a compound's gap is typically 0.6 to 1.1 eV too narrow, and can close."], "caution": "The crystal's structure or ground state is in some doubt; see the notes after the results.", "structure": {"cell": {"a": 7.76, "b": 7.584, "c": 10.919, "beta": 104.66}, "sites": [["La", "4e", 0.0295, 0.1251, 0.3249], ["La", "4e", 0.4404, 0.2021, 0.139], ["Cu", "4e", 0.1776, 0.6163, 0.4959], ["S", "4e", 0.0539, 0.2123, 0.5867], ["S", "4e", 0.2527, 0.605, 0.707], ["S", "4e", 0.2903, 0.0675, 0.875], ["S", "4e", 0.3897, 0.5548, 0.0259]], "relaxed_in": "r²SCAN", "starting_structure": "a measured one from the Crystallography Open Database"}, "values": {"net_doping_per_cm3": [1e+18, 1e+19, 1e+20, 1e+21], "seebeck_coefficient_microvolt_per_K": {"300 K": [-667, -469, -274, -89], "600 K": [-728, -530, -332, -134], "900 K": [-755, -556, -358, -157]}, "seebeck_coefficient_with_scattering_by_density_of_states_microvolt_per_K": {"300 K": [-624, -427, -242, -95], "600 K": [-717, -519, -322, -130], "900 K": [-751, -553, -355, -157]}, "seebeck_coefficient_by_axis_microvolt_per_K": {"best conducting": {"300 K": [-672, -474, -279, -93], "600 K": [-731, -533, -334, -135], "900 K": [-754, -556, -357, -154]}, "second": {"300 K": [-670, -472, -278, -92], "600 K": [-732, -534, -336, -137], "900 K": [-760, -562, -363, -162]}, "third": {"300 K": [-645, -447, -248, -61], "600 K": [-705, -507, -309, -121], "900 K": [-743, -544, -346, -153]}}, "conductivity_over_relaxation_time_1e18_per_ohm_m_s": {"300 K": [0.011, 0.11, 1.1, 9.6], "600 K": [0.0097, 0.097, 0.96, 8.9], "900 K": [0.0087, 0.087, 0.86, 8.0]}, "conductivity_over_relaxation_time_by_axis_1e18_per_ohm_m_s": {"best conducting": {"300 K": [0.019, 0.19, 1.9, 17], "600 K": [0.017, 0.17, 1.7, 16], "900 K": [0.015, 0.15, 1.5, 14]}, "second": {"300 K": [0.01, 0.1, 0.98, 8.9], "600 K": [0.0089, 0.089, 0.88, 8.3], "900 K": [0.0081, 0.081, 0.81, 7.6]}, "third": {"300 K": [0.005, 0.05, 0.48, 3.1], "600 K": [0.0035, 0.035, 0.34, 2.7], "900 K": [0.0029, 0.029, 0.28, 2.5]}}, "fermi_level_above_the_conduction_band_bottom_eV": {"300 K": [-0.14, -0.08, -0.02, 0.08], "600 K": [-0.33, -0.21, -0.09, 0.06], "900 K": [-0.53, -0.35, -0.17, 0.04]}, "conductivity_mass_in_electron_masses": {"300 K": [2.5, 2.5, 2.5, 2.9], "600 K": [2.9, 2.9, 2.9, 3.2], "900 K": [3.2, 3.2, 3.3, 3.5]}, "seebeck_mass_in_electron_masses": {"300 K": [3.8, 3.8, 3.8, 3.1], "600 K": [3.1, 3.1, 3.0, 2.6], "900 K": [2.5, 2.5, 2.5, 2.2]}, "highest_power_factor_over_relaxation_time_1e10_W_per_m_K2_s": {"300 K": 11, "600 K": 17, "900 K": 20}, "doping_at_that_power_factor_per_cm3": {"300 K": 4e+20, "600 K": 6e+20, "900 K": 7e+20}, "seebeck_coefficient_at_that_power_factor_microvolt_per_K": {"300 K": -171, "600 K": -180, "900 K": -187}, "gap_of_these_bands_eV": 2.49}, "ground_state": {"method": "r²SCAN", "program": "dft", "energy_above_hull_meV_per_atom": 1, "magnetic_order": "none"}, "notes_on_the_results": {"notes": ["The bands are r²SCAN's, corrected by a fit to HSE06's own levels at 47 k-points. Near the edges the fit misses a point that is left out of it by about 10 meV, on average.", "The bands have a gap of 2.49 eV, against a gap of 1.82 eV in r²SCAN with spin–orbit coupling. HSE06 places f bands only roughly, so these results would be unreliable if the narrow f bands of La lay near a band edge, which this calculation doesn't tell.", "Within 0.3 eV of their bottom, the conduction bands have minima at a point near k = (0.35, 0, −0.28) (2 valleys) and at the zone-boundary point k = (0, 0.5, 0) (one valley, 0.16 eV higher). Here k is in the reciprocal axes of the conventional cell. Near the valence band's top the fit misses one of HSE06's own levels by 54 meV. Valleys with a barrier of under 15 meV between them count as one.", "The remaining notes are on the crystal's structure and ground state.", "Learned potentials relaxed some other structures of this formula and put them higher, and DFT didn't calculate them, so one may still be lower."]}, "run_times": {"this_property": ["r²SCAN+SOC single point with band energies, 8 runs (28 atoms, 18 k-points): from 31 s (bands at 5 k-points) to 1.9 min (bands at 45 k-points) on 16 vCPUs (AMD EPYC), summing to 11 min.", "Gaussian-process model of a hybrid's correction to the bands, 4 runs: 1 to 3 s each on 4 vCPUs (AMD EPYC), summing to 8 s.", "HSE06+SOC single point with band energies, 7 runs (28 atoms, 8 k-points, bands at 6 k-points, light settings): 3.3 to 4.4 min each on 32 vCPUs (AMD EPYC), summing to 26 min.", "BoltzTraP2, band interpolation and Boltzmann transport (28 atoms, 22 bands, 199 irreducible k-points): 5 s on 4 vCPUs (AMD EPYC).", "BoltzTraP2, band interpolation and search for valleys (28 atoms, 22 bands, 199 irreducible k-points): 3 s on 4 vCPUs (AMD EPYC).", "Together these used 17 vCPU-hours."]}}